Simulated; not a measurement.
{"formula": "C14H15N3O5S2", "space_group": "P1", "property": "electric field gradients and quadrupole couplings", "method": {"name": "r²SCAN+rVV10", "program": "dft", "known_error": "In our tests on 74 crystals, 83 quadrupole couplings of various elements lay typically 10% from the measured ones, and within 25% four times in five, though small ones can be far off."}, "notes": ["The gradients are for atoms at rest. Vzz is the tensor's principal value of largest size. A coupling is the size of eQVzz/h, for the isotope's tabulated quadrupole moment Q (Stone, IAEA, INDC(NDS)-0833, 2021). A site's number counts its element's sites in the structure's order.", "Our tests had no ²H, and no ¹⁴N in a molecule. Where water or a CH₃, NH₃ or NH₄ group turns, a measured coupling is an average, and can be far smaller.", "The remaining notes are on the crystal's structure and ground state.", "In a crystal of molecules, the gap in r²SCAN+rVV10 was typically 35 to 45% narrower than by G₀W₀ in our tests."], "caution": "Some of these results are doubtful; see the notes after them.", "structure": {"cell": {"a": 5.958, "b": 7.772, "c": 17.174, "alpha": 79.88, "beta": 88.14, "gamma": 86.59}, "sites": [["C", "1a", 0, 0, 0], ["C", "1a", 0.032, 0.7479, 0.3899], ["C", "1a", 0.0419, 0.0697, 0.2126], ["C", "1a", 0.0706, 0.3418, 0.9214], ["C", "1a", 0.0911, 0.0124, 0.0793], ["C", "1a", 0.2563, 0.9951, 0.2312], ["C", "1a", 0.3066, 0.9393, 0.0979], ["C", "1a", 0.3885, 0.9301, 0.1736], ["C", "1a", 0.4712, 0.4093, 0.1719], ["C", "1a", 0.4889, 0.2507, 0.6007], ["C", "1a", 0.4768, 0.7715, 0.7115], ["C", "1a", 0.5202, 0.4874, 0.0945], ["C", "1a", 0.5798, 0.2447, 0.5258], ["C", "1a", 0.5848, 0.7805, 0.6384], ["C", "1a", 0.582, 0.838, 0.7698], ["C", "1a", 0.6155, 0.3175, 0.6535], ["C", "1a", 0.6177, 0.4203, 0.2321], ["C", "1a", 0.7166, 0.5758, 0.0773], ["C", "1a", 0.7927, 0.3042, 0.5046], ["C", "1a", 0.7938, 0.8513, 0.6221], ["C", "1a", 0.7885, 0.9136, 0.7551], ["C", "1a", 0.8138, 0.5109, 0.215], ["C", "1a", 0.8287, 0.3782, 0.6343], ["C", "1a", 0.8624, 0.5886, 0.1373], ["C", "1a", 0.894, 0.9188, 0.6811], ["C", "1a", 0.9155, 0.3717, 0.5588], ["C", "1a", 0.9692, 0.5298, 0.2795], ["C", "1a", 0.9599, 0.0794, 0.137], ["H", "1a", 0.0553, 0.9766, 0.6693], ["H", "1a", 0.0794, 0.4206, 0.5416], ["H", "1a", 0.0971, 0.9363, 0.4538], ["H", "1a", 0.1219, 0.5922, 0.2555], ["H", "1a", 0.1046, 0.6043, 0.8786], ["H", "1a", 0.1263, 0.9476, 0.9619], ["H", "1a", 0.2578, 0.54, 0.3898], ["H", "1a", 0.3221, 0.9908, 0.2897], ["H", "1a", 0.3488, 0.709, 0.4308], ["H", "1a", 0.3432, 0.1687, 0.9291], ["H", "1a", 0.3198, 0.3382, 0.1852], ["H", "1a", 0.3253, 0.2025, 0.6184], ["H", "1a", 0.3155, 0.7138, 0.7225], ["H", "1a", 0.399, 0.3882, 0.9082], ["H", "1a", 0.4089, 0.887, 0.0531], ["H", "1a", 0.4066, 0.4788, 0.0475], ["H", "1a", 0.5558, 0.8721, 0.1873], ["H", "1a", 0.5796, 0.3571, 0.2923], ["H", "1a", 0.7539, 0.6354, 0.0168], ["H", "1a", 0.7929, 0.1381, 0.1231], ["H", "1a", 0.8287, 0.9549, 0.4121], ["H", "1a", 0.8649, 0.296, 0.4466], ["H", "1a", 0.8738, 0.8531, 0.5647], ["H", "1a", 0.8671, 0.9664, 0.8011], ["H", "1a", 0.8307, 0.5398, 0.8983], ["H", "1a", 0.9227, 0.4282, 0.6775], ["H", "1a", 0.8614, 0.9118, 0.0065], ["H", "1a", 0.937, 0.1201, 0.2572], ["H", "1a", 1.0137, 0.4051, 0.3173], ["H", "1a", 1.0152, 0.6586, 0.1242], ["O", "1a", 0.2118, 0.8206, 0.8524], ["O", "1a", 0.2802, 0.3055, 0.415], ["O", "1a", 0.2801, 0.0322, 0.5085], ["O", "1a", 0.2839, 0.6596, 0.5909], ["O", "1a", 0.3233, 0.2812, 0.7457], ["O", "1a", 0.53, 0.9423, 0.9062], ["O", "1a", 0.5306, 0.6293, 0.9022], ["O", "1a", 0.575, 0.0823, 0.4053], ["O", "1a", 0.5747, 0.7117, 0.5135], ["O", "1a", 0.6316, 0.3801, 0.7796], ["N", "1a", -0.0015, 0.5056, 0.8968], ["N", "1a", 0.2338, 0.6674, 0.3966], ["N", "1a", 0.2871, 0.2952, 0.9272], ["N", "1a", 0.4733, 0.7126, 0.5768], ["N", "1a", 0.5167, 0.326, 0.7321], ["N", "1a", 0.9833, 0.8907, 0.4197], ["S", "1a", 0.4171, 0.1592, 0.4579], ["S", "1a", 0.4538, 0.8077, 0.8657], ["S", "1a", 0.8186, 0.6757, 0.3389], ["S", "1a", 0.8604, 0.1948, 0.9443]], "relaxed_in": "r²SCAN+rVV10", "starting_structure": "a measured one from the Crystallography Open Database"}, "values": {"sites": {"C1": {"Vzz_1e21_V_per_m2": 3.09, "asymmetry": 0.29}, "C2": {"Vzz_1e21_V_per_m2": 2.82, "asymmetry": 0.13}, "C3": {"Vzz_1e21_V_per_m2": 3.0, "asymmetry": 0.14}, "C4": {"Vzz_1e21_V_per_m2": 2.87, "asymmetry": 0.04}, "C5": {"Vzz_1e21_V_per_m2": 2.4, "asymmetry": 0.74}, "C6": {"Vzz_1e21_V_per_m2": 3.01, "asymmetry": 0.1}, "C7": {"Vzz_1e21_V_per_m2": 2.87, "asymmetry": 0.15}, "C8": {"Vzz_1e21_V_per_m2": 3.12, "asymmetry": 0.09}, "C9": {"Vzz_1e21_V_per_m2": 3.2, "asymmetry": 0.06}, "C10": {"Vzz_1e21_V_per_m2": 3.23, "asymmetry": 0.24}, "C11": {"Vzz_1e21_V_per_m2": 3.23, "asymmetry": 0.23}, "C12": {"Vzz_1e21_V_per_m2": 3.15, "asymmetry": 0.09}, "C13": {"Vzz_1e21_V_per_m2": -2.01, "asymmetry": 0.81}, "C14": {"Vzz_1e21_V_per_m2": -3.02, "asymmetry": 0.72}, "C15": {"Vzz_1e21_V_per_m2": -1.96, "asymmetry": 0.96}, "C16": {"Vzz_1e21_V_per_m2": -2.99, "asymmetry": 0.69}, "C17": {"Vzz_1e21_V_per_m2": 2.85, "asymmetry": 0.14}, "C18": {"Vzz_1e21_V_per_m2": 3.15, "asymmetry": 0.07}, "C19": {"Vzz_1e21_V_per_m2": 3.66, "asymmetry": 0.16}, "C20": {"Vzz_1e21_V_per_m2": 3.45, "asymmetry": 0.29}, "C21": {"Vzz_1e21_V_per_m2": 3.8, "asymmetry": 0.22}, "C22": {"Vzz_1e21_V_per_m2": 2.27, "asymmetry": 0.84}, "C23": {"Vzz_1e21_V_per_m2": 3.42, "asymmetry": 0.27}, "C24": {"Vzz_1e21_V_per_m2": 2.88, "asymmetry": 0.2}, "C25": {"Vzz_1e21_V_per_m2": 3.06, "asymmetry": 0.03}, "C26": {"Vzz_1e21_V_per_m2": 3.19, "asymmetry": 0.12}, "C27": {"Vzz_1e21_V_per_m2": 3.29, "asymmetry": 0.29}, "C28": {"Vzz_1e21_V_per_m2": 2.9, "asymmetry": 0.09}, "H1": {"Vzz_1e21_V_per_m2": 2.89, "asymmetry": 0.04, "isotope": "2H", "quadrupole_coupling_size_MHz": 0.199, "highest_NQR_line_MHz": 0.152}, "H2": {"Vzz_1e21_V_per_m2": 2.84, "asymmetry": 0.04, "isotope": "2H", "quadrupole_coupling_size_MHz": 0.197, "highest_NQR_line_MHz": 0.15}, "H3": {"Vzz_1e21_V_per_m2": 2.82, "asymmetry": 0.18, "isotope": "2H", "quadrupole_coupling_size_MHz": 0.195, "highest_NQR_line_MHz": 0.155}, "H4": {"Vzz_1e21_V_per_m2": 2.68, "asymmetry": 0.03, "isotope": "2H", "quadrupole_coupling_size_MHz": 0.185, "highest_NQR_line_MHz": 0.14}, "H5": {"Vzz_1e21_V_per_m2": 3.01, "asymmetry": 0.18, "isotope": "2H", "quadrupole_coupling_size_MHz": 0.208, "highest_NQR_line_MHz": 0.165}, "H6": {"Vzz_1e21_V_per_m2": 2.68, "asymmetry": 0.04, "isotope": "2H", "quadrupole_coupling_size_MHz": 0.185, "highest_NQR_line_MHz": 0.141}, "H7": {"Vzz_1e21_V_per_m2": 3.13, "asymmetry": 0.19, "isotope": "2H", "quadrupole_coupling_size_MHz": 0.216, "highest_NQR_line_MHz": 0.173}, "H8": {"Vzz_1e21_V_per_m2": 2.85, "asymmetry": 0.06, "isotope": "2H", "quadrupole_coupling_size_MHz": 0.197, "highest_NQR_line_MHz": 0.151}, "H9": {"Vzz_1e21_V_per_m2": 3.25, "asymmetry": 0.17, "isotope": "2H", "quadrupole_coupling_size_MHz": 0.225, "highest_NQR_line_MHz": 0.178}, "H10": {"Vzz_1e21_V_per_m2": 3.38, "asymmetry": 0.18, "isotope": "2H", "quadrupole_coupling_size_MHz": 0.233, "highest_NQR_line_MHz": 0.186}, "H11": {"Vzz_1e21_V_per_m2": 2.86, "asymmetry": 0.05, "isotope": "2H", "quadrupole_coupling_size_MHz": 0.198, "highest_NQR_line_MHz": 0.151}, "H12": {"Vzz_1e21_V_per_m2": 2.88, "asymmetry": 0.03, "isotope": "2H", "quadrupole_coupling_size_MHz": 0.199, "highest_NQR_line_MHz": 0.151}, "H13": {"Vzz_1e21_V_per_m2": 2.84, "asymmetry": 0.03, "isotope": "2H", "quadrupole_coupling_size_MHz": 0.196, "highest_NQR_line_MHz": 0.149}, "H14": {"Vzz_1e21_V_per_m2": 3.28, "asymmetry": 0.18, "isotope": "2H", "quadrupole_coupling_size_MHz": 0.227, "highest_NQR_line_MHz": 0.18}, "H15": {"Vzz_1e21_V_per_m2": 2.81, "asymmetry": 0.07, "isotope": "2H", "quadrupole_coupling_size_MHz": 0.195, "highest_NQR_line_MHz": 0.149}, "H16": {"Vzz_1e21_V_per_m2": 2.9, "asymmetry": 0.05, "isotope": "2H", "quadrupole_coupling_size_MHz": 0.2, "highest_NQR_line_MHz": 0.153}, "H17": {"Vzz_1e21_V_per_m2": 2.86, "asymmetry": 0.06, "isotope": "2H", "quadrupole_coupling_size_MHz": 0.197, "highest_NQR_line_MHz": 0.151}, "H18": {"Vzz_1e21_V_per_m2": 2.79, "asymmetry": 0.07, "isotope": "2H", "quadrupole_coupling_size_MHz": 0.193, "highest_NQR_line_MHz": 0.148}, "H19": {"Vzz_1e21_V_per_m2": 2.91, "asymmetry": 0.05, "isotope": "2H", "quadrupole_coupling_size_MHz": 0.201, "highest_NQR_line_MHz": 0.153}, "H20": {"Vzz_1e21_V_per_m2": 2.82, "asymmetry": 0.07, "isotope": "2H", "quadrupole_coupling_size_MHz": 0.195, "highest_NQR_line_MHz": 0.15}, "H21": {"Vzz_1e21_V_per_m2": 2.95, "asymmetry": 0.2, "isotope": "2H", "quadrupole_coupling_size_MHz": 0.204, "highest_NQR_line_MHz": 0.163}, "H22": {"Vzz_1e21_V_per_m2": 2.86, "asymmetry": 0.04, "isotope": "2H", "quadrupole_coupling_size_MHz": 0.197, "highest_NQR_line_MHz": 0.15}, "H23": {"Vzz_1e21_V_per_m2": 2.88, "asymmetry": 0.03, "isotope": "2H", "quadrupole_coupling_size_MHz": 0.199, "highest_NQR_line_MHz": 0.151}, "H24": {"Vzz_1e21_V_per_m2": 2.78, "asymmetry": 0.05, "isotope": "2H", "quadrupole_coupling_size_MHz": 0.192, "highest_NQR_line_MHz": 0.147}, "H25": {"Vzz_1e21_V_per_m2": 3.08, "asymmetry": 0.2, "isotope": "2H", "quadrupole_coupling_size_MHz": 0.213, "highest_NQR_line_MHz": 0.17}, "H26": {"Vzz_1e21_V_per_m2": 2.84, "asymmetry": 0.04, "isotope": "2H", "quadrupole_coupling_size_MHz": 0.197, "highest_NQR_line_MHz": 0.149}, "H27": {"Vzz_1e21_V_per_m2": 2.67, "asymmetry": 0.04, "isotope": "2H", "quadrupole_coupling_size_MHz": 0.185, "highest_NQR_line_MHz": 0.141}, "H28": {"Vzz_1e21_V_per_m2": 2.88, "asymmetry": 0.05, "isotope": "2H", "quadrupole_coupling_size_MHz": 0.199, "highest_NQR_line_MHz": 0.152}, "H29": {"Vzz_1e21_V_per_m2": 2.68, "asymmetry": 0.03, "isotope": "2H", "quadrupole_coupling_size_MHz": 0.185, "highest_NQR_line_MHz": 0.14}, "H30": {"Vzz_1e21_V_per_m2": 2.83, "asymmetry": 0.08, "isotope": "2H", "quadrupole_coupling_size_MHz": 0.195, "highest_NQR_line_MHz": 0.15}, "O1": {"Vzz_1e21_V_per_m2": 11.9, "asymmetry": 0.08, "isotope": "17O", "quadrupole_coupling_size_MHz": 7.39, "highest_NQR_line_MHz": 2.21}, "O2": {"Vzz_1e21_V_per_m2": 12.4, "asymmetry": 0.24, "isotope": "17O", "quadrupole_coupling_size_MHz": 7.65, "highest_NQR_line_MHz": 2.27}, "O3": {"Vzz_1e21_V_per_m2": 12.2, "asymmetry": 0.24, "isotope": "17O", "quadrupole_coupling_size_MHz": 7.55, "highest_NQR_line_MHz": 2.24}, "O4": {"Vzz_1e21_V_per_m2": -22.0, "asymmetry": 0.68, "isotope": "17O", "quadrupole_coupling_size_MHz": 13.6, "highest_NQR_line_MHz": 3.79}, "O5": {"Vzz_1e21_V_per_m2": -22.4, "asymmetry": 0.65, "isotope": "17O", "quadrupole_coupling_size_MHz": 13.9, "highest_NQR_line_MHz": 3.89}, "O6": {"Vzz_1e21_V_per_m2": 12.0, "asymmetry": 0.12, "isotope": "17O", "quadrupole_coupling_size_MHz": 7.44, "highest_NQR_line_MHz": 2.22}, "O7": {"Vzz_1e21_V_per_m2": 12.3, "asymmetry": 0.14, "isotope": "17O", "quadrupole_coupling_size_MHz": 7.64, "highest_NQR_line_MHz": 2.28}, "O8": {"Vzz_1e21_V_per_m2": 12.2, "asymmetry": 0.18, "isotope": "17O", "quadrupole_coupling_size_MHz": 7.57, "highest_NQR_line_MHz": 2.25}, "O9": {"Vzz_1e21_V_per_m2": -21.4, "asymmetry": 0.72, "isotope": "17O", "quadrupole_coupling_size_MHz": 13.3, "highest_NQR_line_MHz": 3.68}, "O10": {"Vzz_1e21_V_per_m2": -22.4, "asymmetry": 0.63, "isotope": "17O", "quadrupole_coupling_size_MHz": 13.8, "highest_NQR_line_MHz": 3.89}, "N1": {"Vzz_1e21_V_per_m2": -6.45, "asymmetry": 0.51, "Vzz_axis": "at 88° to the line to its nearest atom, an H", "isotope": "14N", "quadrupole_coupling_size_MHz": 3.19, "highest_NQR_line_MHz": 2.8}, "N2": {"Vzz_1e21_V_per_m2": -6.69, "asymmetry": 0.49, "Vzz_axis": "at 82° to the line to its nearest atom, an H", "isotope": "14N", "quadrupole_coupling_size_MHz": 3.31, "highest_NQR_line_MHz": 2.89}, "N3": {"Vzz_1e21_V_per_m2": -7.24, "asymmetry": 0.37, "Vzz_axis": "along c", "isotope": "14N", "quadrupole_coupling_size_MHz": 3.58, "highest_NQR_line_MHz": 3.02}, "N4": {"Vzz_1e21_V_per_m2": -2.54, "asymmetry": 0.08, "Vzz_axis": "at 61° to its shortest bond (to O)", "isotope": "14N", "quadrupole_coupling_size_MHz": 1.26, "highest_NQR_line_MHz": 0.967}, "N5": {"Vzz_1e21_V_per_m2": -2.34, "asymmetry": 0.03, "Vzz_axis": "at 62° to its shortest bond (to O)", "isotope": "14N", "quadrupole_coupling_size_MHz": 1.16, "highest_NQR_line_MHz": 0.875}, "N6": {"Vzz_1e21_V_per_m2": -5.94, "asymmetry": 0.61, "Vzz_axis": "at 88° to the line to its nearest atom, an H", "isotope": "14N", "quadrupole_coupling_size_MHz": 2.94, "highest_NQR_line_MHz": 2.65}, "S1": {"Vzz_1e21_V_per_m2": 0.197, "asymmetry": 0.52, "isotope": "33S", "quadrupole_coupling_size_MHz": 0.331, "highest_NQR_line_MHz": 0.173}, "S2": {"Vzz_1e21_V_per_m2": 0.75, "asymmetry": 0.77, "isotope": "33S", "quadrupole_coupling_size_MHz": 1.26, "highest_NQR_line_MHz": 0.687}, "S3": {"Vzz_1e21_V_per_m2": -23.2, "asymmetry": 0.84, "isotope": "33S", "quadrupole_coupling_size_MHz": 38.9, "highest_NQR_line_MHz": 21.6}, "S4": {"Vzz_1e21_V_per_m2": -22.7, "asymmetry": 0.88, "isotope": "33S", "quadrupole_coupling_size_MHz": 38.2, "highest_NQR_line_MHz": 21.4}}}, "ground_state": {"method": "r²SCAN+rVV10", "program": "dft", "energy_above_hull_meV_per_atom": 275, "magnetic_order": "none"}, "notes_on_the_results": {"notes": ["By Löwdin's projections, N1's p orbital along the axis of Vzz holds 1.61 electrons, and the two across it 1.30 each on average; N2's p orbital along the axis of Vzz holds 1.62 electrons, and the two across it 1.29 each on average; N3's p orbital along the axis of Vzz holds 1.62 electrons, and the two across it 1.29 each on average. These counts move charge from anions to cations, so they compare only between sites with like neighbours, and to about 0.03 electron. In our tests such counts followed large changes of a gradient, but not always those of about 10%.", "Where the asymmetry is near 1, Vzz's sign and axis say little."]}, "run_times": {"this_property": ["r²SCAN+rVV10 single point with electric field gradients (78 atoms, 60 k-points): 75 s on 16 vCPUs (Intel Xeon).", "r²SCAN+rVV10 single point (78 atoms, 60 k-points): 99 s on 16 vCPUs (Intel Xeon).", "Together these used 46 vCPU-minutes."]}}